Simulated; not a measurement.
{"formula": "MnS", "space_group": "F-43m", "property": "the electronic and static permittivities, Born charges and optical vibrations at Γ", "method": {"name": "the dielectric response, starting from the crystal as relaxed in r²SCAN+D3", "program": "our DFT code", "run_in": "r²SCAN+D3, with HSE06's ε∞", "by_quantity": ["birefringence: HSE06, on the structure from r²SCAN+D3, of the electrons alone, at long wavelengths; in size", "electronic permittivity: HSE06, on the structure from r²SCAN+D3", "refractive index: HSE06, on the structure from r²SCAN+D3, of the electrons alone, at long wavelengths"], "in_general": "Perturbation theory gives the electronic permittivity and, except in most magnets, the Born charges. Where it can't take the ground state's functional, another stands in. Harmonic vibrations give the ions' part. Against measurements, r²SCAN's electronic permittivity was typically 5% off (HSE06's 2%), at worst 31% high or 66% low, and the top frequency 3%. Across 120 crystals, r²SCAN's static permittivity was typically 4% off below 20, and 21% above. Our DFT code gives the electrons' response and force constants. A repeat uses VASP. Our own scripts take slopes where runs give only forces or Berry phases, impose symmetry and sum rules, find the modes, and apply Gonze and Lee's formulas."}, "values": {"electronic_permittivity": "5.16 (in HSE06, on the structure from r²SCAN+D3)", "static_permittivity": 7.5, "refractive_index": "2.271 (in HSE06, on the structure from r²SCAN+D3)", "birefringence": "0 (in HSE06, on the structure from r²SCAN+D3)", "lowest_optical_vibration_at_Γ_in_cm⁻¹": "295 (in r²SCAN+D3)", "highest_vibration_at_Γ_without_the_longitudinal_shift_in_cm⁻¹": "295 (in r²SCAN+D3)", "highest_vibration_at_Γ_with_the_longitudinal_shift_in_cm⁻¹": 356}, "structure": {"cell": {"a": 5.504}, "sites": [["Mn", "4a", 0, 0, 0], ["S", "4c", 0.25, 0.25, 0.25]], "relaxed_in": "r²SCAN+D3", "starting_structure": "a measured one from the Crystallography Open Database"}, "notes_on_the_results": {"notes": ["Our DFT code calculated the vibrations at Γ and the Born charges in r²SCAN+D3, from the forces and the Berry phases with atoms moved, for the relaxed crystal, in its magnetic order and averaged over that order's domains. Perturbation theory here doesn't take that functional with spin, so the electronic permittivity is HSE06's, on the same structure. The field's k-mesh was a little too coarse. So the response is corrected by half of the change that PBEsol+U shows from that mesh to a converged one, since HSE06's electronic permittivity changed by about that share in our tests. Uncorrected, its mean is 5.10. In our tests HSE06's electronic permittivity was 5% below the measured one in MnO, and 7 to 25% below PBEsol+U's in four oxides.", "Electronic permittivity ε∞, with the ions held: 5.16. Well below the gap and above the vibrations, the mean gives a refractive index of 2.271.", "Born charges in e, as means over directions: Mn +1.88, S −1.88.", "Static permittivity, with the ions free and the cell held: 7.52. The ions' part comes from the vibration at 295 cm⁻¹, whose kinetic energy is 63% S and 37% Mn.", "Optical vibrations at Γ, without the longitudinal shift, in cm⁻¹: 295* (×3). Those marked * are infrared-active. With the field that a long polar wave brings, the highest frequency in any direction is 356 cm⁻¹.", "For comparison, the crystal was relaxed again and calculated wholly in PBEsol, with a U of 3.9 eV on Mn, without dispersion forces. Its volume there is 5.6% larger. That gives a mean electronic permittivity of 5.39 and a static one of 7.85, with the lowest vibration at 284 cm⁻¹."], "on_the_method": {"caveats": ["Our DFT code calculated the vibrations at Γ and the Born charges in r²SCAN+D3, from the forces and the Berry phases with atoms moved, for the relaxed crystal, in its magnetic order and averaged over that order's domains. Perturbation theory here doesn't take that functional with spin, so the electronic permittivity is HSE06's, on the same structure. The field's k-mesh was a little too coarse. So the response is corrected by half of the change that PBEsol+U shows from that mesh to a converged one, since HSE06's electronic permittivity changed by about that share in our tests. Uncorrected, its mean is 5.10. In our tests HSE06's electronic permittivity was 5% below the measured one in MnO, and 7 to 25% below PBEsol+U's in four oxides."]}}, "run_times": {"this_calculation": ["Our DFT code, r²SCAN+D3 finite-difference Γ-point phonons with their ground state (8 atoms, 5×5×5 k-mesh, spin-polarised): 97 s on 16 vCPUs (Intel Xeon).", "Our DFT code, r²SCAN+D3 single point with Berry-phase polarisation, 2 runs (8 atoms, 6×6×6 k-mesh, spin-polarised): 55 to 95 s each on 4 vCPUs (AMD EPYC).", "Our DFT code, r²SCAN+D3 single point with Berry-phase polarisation, 3 runs (8 atoms, 6×6×6 k-mesh, spin-polarised): 37 to 46 s each on 16 vCPUs (AMD EPYC), summing to 2.0 min.", "Our DFT code, HSE06 single point (8 atoms, 32 k-points, spin-polarised): 43 s on 16 vCPUs (Intel Xeon).", "Our DFT code, HSE06 DFPT permittivity and Born charges with their ground state (8 atoms, 32 k-points, spin-polarised): 10 min on 16 vCPUs (AMD EPYC).", "Our DFT code, PBEsol+U single point, 3 runs (8 atoms, spin-polarised): from 10 s (75 k-points) to 17 s (245 k-points) on 4 vCPUs, summing to 43 s.", "Our DFT code, PBEsol+U single point with band energies, 4 runs (8 atoms, 245 k-points, spin-polarised): from 19 s (bands at 23 k-points) to 64 s (bands at 3 k-points) on 4 vCPUs, summing to 2.2 min.", "Our DFT code, PBEsol+U DFPT permittivity and Born charges with their ground state (8 atoms, 32 k-points, spin-polarised): 48 s on 4 vCPUs (AMD EPYC).", "Our DFT code, PBEsol+U DFPT permittivity and Born charges with their ground state (8 atoms, 5×5×5 k-mesh, 6×6×6 k-mesh for the field's response in a reduced basis, spin-polarised): 70 s on 16 vCPUs (AMD EPYC).", "Our DFT code, PBEsol+U relaxation (8 atoms, 75 k-points, spin-polarised, 5 steps): 70 s on 4 vCPUs (Intel Xeon).", "Our DFT code, PBEsol+U DFPT Γ-point phonons, permittivity and Born charges with their ground state (8 atoms, 75 k-points, 144-point k-mesh for the field's response in a reduced basis, spin-polarised): 3.5 min on 16 vCPUs (Intel Xeon).", "Together these used 5.7 vCPU-hours."]}}